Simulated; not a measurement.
{"formula": "MgIn(BO3)2", "space_group": "R-3", "property": "band gap", "method": {"name": "HSE06, without phonons or spin–orbit coupling", "program": "dft", "known_error": "In our tests HSE06 and r²SCAN disagreed on which magnets are half-metals, as on Co₂MnSi and Co₂FeSi, and we have no test of one spin's gap against measurement."}, "notes": ["HSE06 exaggerates a metal's splitting of the spins, and can make a half-metal of one that really has no such gap, or no moments.", "The calculation keeps the crystal's symmetry, so it could miss a gap that needs orbitals or charges to order, or atoms to pair.", "The remaining notes are on the crystal's structure and ground state.", "r²SCAN can give a metal moments that are too large, or that the real one lacks, and can choose the wrong order."], "caution": "The crystal's structure or ground state is in some doubt; see the notes after the results.", "structure": {"cell": {"a": 4.757, "c": 15.379}, "sites": [["Mg", "3a", 0, 0, 0], ["In", "3b", 0, 0, 0.5], ["B", "6c", 0, 0, 0.2512], ["O", "18f", 0.0096, 0.2923, 0.749]], "relaxed_in": "r²SCAN", "starting_structure": "a calculated one from the Alexandria database"}, "values": {"band_gap_eV": 0.0, "gap_of_one_spin_eV": 6.45, "sizes_of_the_largest_moments_within_atomic_spheres_μB": {"O": 0.12}}, "ground_state": {"method": "r²SCAN", "program": "dft", "energy_above_hull_meV_per_atom": 119, "band_gap_eV": 0.0, "magnetic_order": "ferromagnetic", "kind_of_order_is_decided_in_this_method": false}, "notes_on_the_results": {"notes": ["It is a half-metal in HSE06: the majority spin has a gap of 6.45 eV, with the Fermi level about 1.0 eV above the gap's lower edge.", "In r²SCAN it is a half-metal too.", "The remaining notes are on the crystal's structure and ground state.", "The magnetic order is undecided, since a rougher run with opposed spins, which are slight within the atomic spheres, ended near or below parallel spins and wasn't followed up.", "The crystal's carriers and moments are those of holes in its anions' p bands. A functional without exact exchange spreads such holes too far, and so can a hybrid on the same symmetric structure. A real crystal would probably trap them, on single anions or in bonds between two, and not be a magnetic metal."]}, "run_times": {"this_property": ["HSE06 single point with band energies (10 atoms, 196 k-points, bands at 7 k-points, spin-polarised): 55 s on 16 vCPUs (AMD EPYC)."]}}